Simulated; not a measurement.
{"material": "amorphous SiO₂/largely crystalline HfO₂ with an oxide layer of 75% Li and 25% Pb", "family": "dipole layers between amorphous silica and largely crystalline hafnia", "design": {"dopant": "Li", "codopant": "Pb", "share": 25}, "added_cations_1e14_per_cm2": {"Li": 5.44, "Pb": 1.81}, "method": "Learned potentials made this structure. NEP89 quenched the two films, and PET-MAD relaxed them, and then, with every mass set to 25 u, melted the middle of the stack at 5000 K, held it at 3200 K for 4.5 ps, cooled it to 1400 K in 9 ps and then to 100 K, and relaxed it. r²SCAN at 500 eV (PAW, Γ point, dipole correction) then relaxed it for up to 12 steps, towards 0.12 eV/Å. Atoms tagged 0 stayed where the potentials put them, and those tagged 2 moved as one body. The undoped stacks' and crystalline oxides' values were calculated beforehand in the DFT code, with the same PAW files. A threshold shift is the vacuum step of a blank, which is the same stack with a layer of HfO₂, less this stack's.", "check_against_measurements": "This method missed its check: for six elements, differences between mean shifts were 0.32 V off, where 0.25 was allowed and predicting no change gives 0.44. That supports a large change's direction, and not its size. The other quantities are unchecked. No measured shift was compared for Li. No measured shift was compared for Pb.", "limits": "There is no silicon channel, gate metal or fixed charge, and the layer was put at the interface by hand. The potentials have no explicit long-range electrostatics. PET-MAD's energies favour large dipoles more than r²SCAN's do, so it probably exaggerates differences between layers. The slab's free faces can set its gap. The melt's height is fixed by an assumed volume for each oxide, which the added thickness mostly repeats.", "note": "This is one small glass. Its step scatters from glass to glass by 0.6 to 1.2 V, depending on the layer, so only the mean of many is a prediction. A state's shares are as the DFT code divides it among the atoms, and another division would give other shares.", "zero_of_the_shifts": "The blank only adds HfO₂ to HfO₂, which should shift nothing, yet its vacuum step lies 0.26 ± 0.05 V from that of the stack with no layer, for an unknown cause. So the zero of these shifts is unsure by about that much, and those from the blank were mostly more negative than the measured ones.", "threshold_shift_of_all_cells_V": {"mean": -0.996, "standard_error": 0.079, "cells": 126, "mean_from_the_stack_with_no_layer": -0.726}, "r2SCAN": {"vacuum_step_hafnia_less_silica_eV": -0.938, "slab_gap_eV": 4.194, "highest_filled_state_shares": {"O": 0.9, "Si": 0.01, "Hf": 0.03, "Li": 0.01, "Pb": 0.05}, "lowest_empty_state_shares": {"O": 0.42, "Si": 0.02, "Hf": 0.12, "Li": 0.03, "Pb": 0.42}, "threshold_shift_V": -0.839, "largest_force_left_eV_per_angstrom": 0.106, "dopants": {"Li": {"effective_coordination_number": 3.47, "oxygen_bond_angstrom": 2.002, "share_of_its_oxygens_on_Si": 0.38, "share_of_its_oxygens_on_Hf": 0.76}, "Pb": {"effective_coordination_number": 3.99, "oxygen_bond_angstrom": 2.471, "share_of_its_oxygens_on_Si": 0.62, "share_of_its_oxygens_on_Hf": 0.62}}, "Si_O_Si_bridges": 41, "oxygens_on_one_Si": 14, "O_O_bonds": 0}, "structure_from_the_learned_potentials": {"cell_angstrom": [10.5, 10.5, 28.0], "elements": "O O Si O Si Si Si O O O O Si O O O O O O O Si O Si O Si O Si Si O O Si O Si O O O O O Si O O Si O Si Si O O Si O O O O Si Si O O O Si O Si O O O O O O O O Si O Si Si O O O O O Hf O O Hf Hf Hf O O Hf O O O O O Hf O O Hf Hf Hf Hf O O O O O Hf O Hf O O O Hf O O O O O O O Hf Hf Hf Hf Hf O Hf Hf O O O O O O Hf O O Hf O O O Hf O O Hf O O O O O O Li O Li Pb Li O Li Pb Li Li", "tags": "1010111001001001011010101001001001000011101110100000010011100111011000101121211111112112222112121211112112212112222211111121211111112111122111111111111111111", "positions_angstrom": [[3.592, 1.228, 9.891], [4.858, 1.587, 7.534], [5.001, 6.838, 9.416], [4.294, 5.002, 6.612], [0.976, 3.59, 11.06], [2.43, 0.966, 11.084], [7.938, 9.507, 15.413], [9.667, 4.363, 6.017], [8.791, 8.791, 8.16], [8.514, 3.706, 13.89], [9.619, 6.216, 7.68], [8.195, 3.984, 6.638], [0.248, 4.964, 14.646], [8.882, 0.385, 5.066], [7.023, 5.058, 6.281], [10.253, 3.983, 10.05], [2.601, 3.229, 5.801], [6.33, 9.59, 15.529], [7.9, 2.461, 10.427], [2.325, 1.642, 5.902], [0.058, 0.413, 18.307], [7.65, 1.052, 5.911], [1.818, 9.971, 10.839], [9.894, 7.629, 8.416], [5.728, 8.434, 12.712], [5.708, 5.776, 6.869], [1.197, 8.036, 6.141], [9.403, 5.867, 12.625], [0.794, 8.129, 7.738], [0.125, 5.529, 6.586], [5.718, 8.105, 10.129], [8.999, 10.402, 8.166], [2.305, 1.253, 7.505], [4.376, 5.738, 10.388], [0.942, 1.291, 5.159], [7.701, 0.554, 7.463], [5.988, 5.991, 8.457], [3.509, 1.893, 8.412], [7.097, 10.23, 11.126], [7.9, 7.649, 11.483], [3.735, 5.176, 11.775], [0.524, 9.231, 5.288], [6.617, 8.662, 11.369], [4.71, 7.442, 13.591], [4.525, 4.088, 12.668], [8.339, 3.732, 8.234], [9.834, 4.485, 13.385], [3.242, 3.494, 8.421], [4.696, 9.592, 6.978], [5.389, 7.23, 6.208], [7.774, 2.646, 5.858], [4.857, 0.524, 6.276], [4.173, 8.086, 6.885], [8.003, 5.148, 10.454], [3.883, 7.493, 8.379], [3.593, 0.827, 5.293], [8.641, 3.808, 9.809], [8.49, 0.394, 16.17], [7.97, 6.036, 11.807], [1.544, 5.079, 7.246], [6.196, 0.616, 5.378], [9.13, 1.111, 12.206], [1.351, 2.111, 10.598], [10.385, 7.634, 9.951], [0.556, 6.672, 5.52], [9.212, 0.341, 9.696], [3.689, 6.551, 12.668], [10.387, 0.167, 5.646], [2.803, 8.039, 6.024], [2.924, 4.26, 7.016], [8.258, 0.924, 10.877], [10.269, 0.291, 7.256], [4.882, 2.767, 19.614], [8.323, 1.023, 20.166], [5.918, 4.528, 21.111], [3.736, 8.561, 14.238], [1.643, 6.274, 22.088], [4.755, 6.34, 19.838], [1.524, 4.139, 17.715], [2.267, 6.028, 18.054], [5.334, 6.06, 16.777], [8.56, 1.503, 14.063], [5.427, 6.482, 14.714], [8.215, 7.988, 20.111], [9.328, 1.025, 21.865], [7.228, 2.589, 18.461], [10.31, 1.927, 14.943], [5.916, 1.027, 21.118], [8.114, 2.775, 22.212], [2.972, 8.026, 22.049], [6.806, 6.28, 20.492], [2.795, 1.312, 12.628], [9.535, 5.199, 16.786], [1.643, 9.771, 22.091], [3.893, 8.095, 20.243], [6.806, 2.776, 20.493], [0.38, 3.526, 16.177], [8.112, 6.27, 22.208], [6.944, 5.926, 18.429], [3.502, 9.51, 16.802], [6.845, 4.684, 16.137], [2.555, 8.033, 18.691], [9.33, 4.526, 21.853], [8.545, 8.126, 16.03], [3.729, 2.812, 16.91], [2.968, 1.024, 22.039], [10.391, 2.768, 21.149], [3.349, 6.597, 16.424], [6.806, 9.778, 20.496], [8.338, 4.456, 20.035], [2.308, 5.911, 20.119], [8.111, 9.772, 22.218], [10.39, 6.273, 21.152], [10.39, 9.771, 21.161], [5.915, 8.027, 21.12], [0.603, 4.521, 22.925], [3.975, 4.486, 20.288], [3.843, 1.124, 20.232], [6.178, 4.18, 14.15], [8.039, 4.352, 17.805], [2.329, 8.207, 15.597], [5.689, 7.865, 17.437], [9.328, 8.026, 21.861], [1.895, 10.01, 18.115], [2.97, 4.527, 22.037], [9.568, 2.779, 17.517], [1.137, 9.666, 16.254], [2.412, 9.944, 20.241], [2.197, 2.598, 15.629], [5.006, 1.296, 16.584], [5.367, 9.863, 17.327], [4.838, 9.823, 19.477], [0.603, 1.026, 22.934], [8.662, 1.026, 18.164], [0.89, 7.046, 16.944], [6.793, 5.532, 12.737], [2.925, 1.238, 18.298], [1.642, 2.773, 22.086], [0.602, 8.02, 22.933], [7.211, 10.004, 18.429], [10.039, 6.811, 15.598], [4.046, 4.699, 17.987], [2.251, 4.596, 11.305], [2.457, 2.825, 20.274], [4.553, 3.771, 15.335], [0.791, 7.691, 14.345], [0.287, 3.51, 12.537], [3.336, 3.208, 13.848], [6.618, 2.138, 14.036], [0.964, 2.749, 19.079], [0.045, 8.822, 11.882], [1.789, 8.713, 9.386], [8.4, 9.899, 13.93], [1.487, 1.558, 14.054], [4.898, 0.529, 14.211], [10.44, 0.438, 16.147], [7.644, 7.908, 18.079]]}, "structure_after_r2SCAN": {"cell_angstrom": [10.5, 10.5, 28.0], "elements": "O O Si O Si Si Si O O O O Si O O O O O O O Si O Si O Si O Si Si O O Si O Si O O O O O Si O O Si O Si Si O O Si O O O O Si Si O O O Si O Si O O O O O O O O Si O Si Si O O O O O Hf O O Hf Hf Hf O O Hf O O O O O Hf O O Hf Hf Hf Hf O O O O O Hf O Hf O O O Hf O O O O O O O Hf Hf Hf Hf Hf O Hf Hf O O O O O O Hf O O Hf O O O Hf O O Hf O O O O O O Li O Li Pb Li O Li Pb Li Li", "tags": "1010111001001001011010101001001001000011101110100000010011100111011000101121211111112112222112121211112112212112222211111121211111112111122111111111111111111", "positions_angstrom": [[3.522, 1.236, 9.893], [4.858, 1.587, 7.534], [4.99, 6.834, 9.406], [4.294, 5.002, 6.612], [0.859, 3.659, 11.005], [2.244, 0.971, 10.962], [7.427, 9.658, 15.243], [9.667, 4.363, 6.017], [8.791, 8.791, 8.16], [8.413, 3.754, 13.682], [9.619, 6.216, 7.68], [8.195, 3.984, 6.638], [0.029, 5.114, 14.575], [8.882, 0.385, 5.066], [7.023, 5.058, 6.281], [10.025, 4.032, 10.165], [2.601, 3.229, 5.801], [5.827, 9.738, 15.406], [7.681, 2.482, 10.362], [2.325, 1.642, 5.902], [-0.496, 0.596, 18.156], [7.65, 1.052, 5.911], [1.625, 10.004, 10.652], [9.894, 7.629, 8.416], [5.432, 8.581, 12.61], [5.708, 5.776, 6.869], [1.197, 8.036, 6.141], [9.271, 5.897, 12.478], [0.794, 8.129, 7.738], [0.125, 5.529, 6.586], [5.667, 8.13, 10.076], [8.999, 10.402, 8.166], [2.305, 1.253, 7.505], [4.369, 5.738, 10.386], [0.942, 1.291, 5.159], [7.701, 0.554, 7.463], [5.988, 5.991, 8.457], [3.509, 1.893, 8.412], [6.953, 10.285, 11.042], [7.729, 7.714, 11.535], [3.469, 5.344, 11.681], [0.524, 9.231, 5.288], [6.46, 8.742, 11.358], [4.32, 7.67, 13.448], [4.09, 4.313, 12.76], [8.339, 3.732, 8.234], [9.736, 4.551, 13.272], [3.242, 3.494, 8.421], [4.696, 9.592, 6.978], [5.389, 7.23, 6.208], [7.774, 2.646, 5.858], [4.857, 0.524, 6.276], [4.173, 8.086, 6.885], [7.749, 5.178, 10.434], [3.883, 7.493, 8.379], [3.593, 0.827, 5.293], [8.444, 3.843, 9.828], [7.995, 0.548, 16.013], [7.786, 6.082, 11.785], [1.544, 5.079, 7.246], [6.196, 0.616, 5.378], [8.946, 1.224, 12.17], [1.258, 2.208, 10.476], [10.35, 7.614, 9.955], [0.556, 6.672, 5.52], [9.133, 0.381, 9.697], [3.341, 6.785, 12.45], [10.387, 0.167, 5.646], [2.803, 8.039, 6.024], [2.924, 4.26, 7.016], [8.111, 0.972, 10.829], [10.269, 0.291, 7.256], [4.3, 2.947, 19.417], [7.74, 1.21, 20.001], [5.334, 4.718, 20.949], [3.304, 8.769, 14.066], [1.059, 6.464, 21.926], [4.185, 6.528, 19.726], [0.999, 4.288, 17.66], [1.74, 6.206, 17.896], [4.823, 6.172, 16.62], [8.209, 1.658, 13.985], [4.984, 6.684, 14.563], [7.637, 8.174, 19.945], [8.744, 1.216, 21.703], [6.678, 2.812, 18.301], [9.951, 2.02, 14.92], [5.332, 1.218, 20.956], [7.53, 2.966, 22.05], [2.388, 8.216, 21.887], [6.222, 6.47, 20.33], [2.492, 1.23, 12.534], [9.059, 5.337, 16.571], [1.059, 9.962, 21.929], [3.319, 8.281, 20.091], [6.222, 2.967, 20.331], [-0.086, 3.68, 16.104], [7.528, 6.46, 22.046], [6.384, 6.097, 18.277], [2.942, 9.739, 16.619], [6.479, 4.923, 15.984], [2.033, 8.208, 18.492], [8.746, 4.716, 21.69], [8.065, 8.279, 15.834], [3.257, 2.993, 16.883], [2.384, 1.214, 21.876], [9.807, 2.958, 20.987], [2.832, 6.735, 16.232], [6.222, 9.968, 20.334], [7.78, 4.663, 19.882], [1.733, 6.142, 19.975], [7.528, 9.962, 22.056], [9.806, 6.463, 20.99], [9.806, 9.962, 20.999], [5.332, 8.218, 20.957], [0.019, 4.711, 22.763], [3.399, 4.679, 20.143], [3.261, 1.304, 20.08], [5.766, 4.373, 14.107], [7.574, 4.554, 17.68], [1.873, 8.375, 15.436], [5.082, 8.024, 17.292], [8.744, 8.216, 21.699], [1.349, 10.163, 17.949], [2.386, 4.718, 21.875], [9.047, 2.964, 17.433], [0.554, 9.71, 16.152], [1.84, 10.113, 20.084], [1.821, 2.937, 15.497], [4.475, 1.486, 16.426], [4.832, 10.014, 17.151], [4.263, 10.016, 19.315], [0.019, 1.216, 22.772], [8.114, 1.214, 18.003], [0.388, 7.17, 16.753], [6.614, 5.626, 12.751], [2.346, 1.426, 18.141], [1.058, 2.963, 21.924], [0.018, 8.21, 22.771], [6.648, 10.187, 18.273], [9.57, 6.963, 15.399], [3.499, 4.92, 17.916], [2.048, 4.78, 11.066], [1.889, 3.005, 20.128], [4.169, 4.19, 15.46], [0.358, 7.832, 14.152], [0.354, 3.595, 12.568], [2.747, 4.179, 14.276], [6.284, 2.41, 13.987], [0.385, 2.853, 18.938], [-0.146, 8.95, 11.816], [1.727, 8.574, 9.442], [7.87, 10.07, 13.763], [1.146, 1.959, 13.805], [4.435, 0.784, 13.992], [9.936, 0.531, 16.051], [7.071, 8.092, 17.916]]}, "run_times": ["melt and quench of 2 cells with the learned potential PET-MAD, 64 runs (157 atoms): 3,296 to 5,521 s each on 4 vCPUs (AMD EPYC, Intel Xeon).", "r²SCAN relaxation, 126 runs (157 atoms): 100 to 691 s each on 16 vCPUs (AMD EPYC, Intel Xeon).", "HSE06 single point, 4 runs (157 atoms): 333 to 671 s each on 16 vCPUs (AMD EPYC, Intel Xeon)."]}